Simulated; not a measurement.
{"formula": "FeCo2Ga4", "space_group": "I4/mmm", "property": "orbital make-up of the electronic states", "method": {"name": "r²SCAN, with Löwdin's projections of the states", "program": "our DFT code", "known_error": "In our tests on 61 crystals, our DFT code and VASP agreed within 0.05 eV on a centre and 1 point on a share nine times in ten, but another choice of orbitals often changes a share by 10 to 60% of itself, and typically moves a centre by 0.1 eV, or by 0.3 for an early metal's d and 0.7 for a metal's p."}, "notes": ["Our DFT code projects the states on free atoms' orbitals, made orthogonal by Löwdin's method, and our own script averages over energy, so counts and shares are approximate.", "A shell's centre is the mean energy of the middle 80% of its filled states, over all its element's atoms, and its marks are the means around their 10% and 90% points. Its count includes its share of the bonds, so a formally empty shell has one too.", "Energies are from the Fermi level, and states are counted down to −12 eV, or −17 for Ga 4s and Ga 4p. A shell may have gaps between its marks, so its centre is a mean and needn't be a level. Weight in a distant band can pull a mark far out, and the centre too.", "Densities of states are of both spins, and are converged to about 5%, except beside narrow peaks and in dips. Those at the Fermi level are averaged over about 0.1 eV, so beside a steep edge they take in its tail.", "The rest of the states lies in shells that aren't named, such as most elements' outer s, or in no orbital, as between the atoms. Most metals' empty p shells aren't projected on, so their neighbours' counts and shares take in part of that weight.", "The remaining notes are on the crystal's structure and ground state.", "r²SCAN puts the magnetic metals Cr, Fe and Co too low in energy beside many of their compounds, so one that has been made can seem unstable, most of all where that element is among its competing phases.", "r²SCAN can give a metal moments that are too large, or that the real one lacks, and can choose the wrong order."], "structure": {"cell": {"a": 5.677, "c": 5.766}, "sites": [["Fe", "2a", 0, 0, 0], ["Co", "4c", 0, 0.5, 0], ["Ga", "8f", 0.25, 0.25, 0.25]], "relaxed_in": "r²SCAN", "starting_structure": "a calculated one from the Alexandria database"}, "values": {"filled_shells": {"Fe 3d": {"electrons_per_atom": 6.9, "centre_eV": -2.23, "lower_mark_eV": -4.3, "upper_mark_eV": -0.8}, "Co 3d": {"electrons_per_atom": 8.0, "centre_eV": -1.93, "lower_mark_eV": -4.0, "upper_mark_eV": -0.7}, "Ga 4s": {"electrons_per_atom": 1.1, "centre_eV": -7.35, "lower_mark_eV": -10.5, "upper_mark_eV": -3.7}, "Ga 4p": {"electrons_per_atom": 2.3, "centre_eV": -4.27, "lower_mark_eV": -8.9, "upper_mark_eV": -1.2}}, "states_at_the_fermi_level_per_eV_per_atom": 0.3, "mean_states_per_eV_per_atom_in_ranges_from_the_fermi_level": {"−1.5 to 0 eV": 1.02, "−0.3 to 0 eV": 0.24, "0 to 0.3 eV": 0.34, "0 to 1.5 eV": 0.49}, "shares_at_the_fermi_level_percent": {"Co 3d": 57, "Ga 4p": 20, "Fe 3d": 16, "Ga 4s": 2, "the rest": 6}, "states_at_the_fermi_level_per_eV_per_atom_of_its_element": {"Fe 3d": 0.33, "Co 3d": 0.59, "Ga 4s": 0.01, "Ga 4p": 0.1}}, "ground_state": {"method": "r²SCAN", "program": "our DFT code", "energy_above_hull_meV_per_atom": 78, "magnetic_order": "ferrimagnetic"}, "notes_on_the_results": {"notes": ["Within 1.5 eV of the Fermi level the density of states, per eV and atom and averaged over about 0.1 eV, is highest (1.52) at −1.40 eV. It stays above half of that from −2.63 to −0.53 eV. Within 1.5 eV of the Fermi level it is lowest (0.23) at −0.20 eV."]}, "run_times": {"this_property": ["Our DFT code, r²SCAN single point with density of states (7 atoms, 9×9×9 k-mesh, 16×16×16 k-mesh for the density of states, spin-polarised): 25 s on 16 vCPUs (AMD EPYC)."]}}